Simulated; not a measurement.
{"formula": "SrCaNF", "space_group": "R3m", "property": "quasiparticle band gap", "method": {"name": "G₀W₀ from r²SCAN, without phonons or spin–orbit coupling, but for the values that name the coupling", "program": "dft", "known_error": "In our tests on 44 semiconductors without heavy atoms, none an oxide, G₀W₀ from r²SCAN missed the measured band gap by 0.15 eV on average, and was more often too wide."}, "notes": ["For the gap with spin–orbit coupling, each band edge is moved as the coupling moves it in r²SCAN.", "Excitons absorb light below this gap: in our calculations on halides by 0.1 eV in a network with a narrow gap, as in PbI₂, and by 0.5 to 2.3 eV where the gap is wide or the complexes are separate, as in NaCl, LiF and Cs₂TiBr₆.", "The DFT code gives the quasiparticle levels, and our own scripts extrapolate them in plane waves and k-points and interpolate them onto a denser mesh of k-points.", "Coordinates of k are in the reciprocal axes of the conventional cell."], "caution": "Some of these results are doubtful; see the notes after them.", "values": {"band_gap_eV": 3.22, "gap_type": "indirect, but nearly direct", "valence_top_at": "zone-boundary point k = (0, 0.5, 1)", "conduction_bottom_at": "Γ", "least_direct_gap_eV": 3.23, "least_direct_gap_at": "Γ", "numerical_error_eV": 0.06, "quasiparticle_weight_at_valence_top": 0.74, "quasiparticle_weight_at_conduction_bottom": 0.82, "gap_between_the_same_states_in_r²SCAN_eV": 2.2, "gap_between_the_same_states_with_bare_exchange_eV": 9.4, "band_gap_with_spin_orbit_eV": 3.22, "gap_type_with_spin_orbit": "direct, or nearly so", "valence_top_with_spin_orbit_at": "Γ", "least_direct_gap_with_spin_orbit_eV": 3.22}, "structure": {"cell": {"a": 3.644, "c": 17.791}, "sites": [["Sr", "3a", 0, 0, 0], ["Ca", "3a", 0, 0, 0.4805], ["N", "3a", 0, 0, 0.7462], ["F", "3a", 0, 0, 0.2378]], "relaxed_in": "r²SCAN", "starting_structure": "a calculated one from the Open Quantum Materials Database"}, "ground_state": {"method": "r²SCAN", "program": "dft", "energy_above_hull_meV_per_atom": 21, "band_gap_eV": 2.2, "magnetic_order": "none"}, "notes_on_the_results": {"notes": ["Other k-points, in another valley or along a flat band, lie so near an edge in energy that whether the gap is direct is too close to tell. Taken at face value, the valence band is about as high at a point near k = (0.38, 0, 1.18) as at the zone-boundary point k = (0, 0.5, 1).", "In r²SCAN the valence-band top is at a point near k = (0.38, 0, 1.18), where G₀W₀'s band is too near its own top to tell which is higher.", "On 128 k-points, with the screening and the empty bands cut off at 100 eV, G₀W₀'s gap is an unconverged 2.85 eV. Extrapolating the mesh, from 32 and 128 points, changes that by +0.01 eV. Extrapolating the basis, by runs with harder PAW files and cutoffs of up to 400 eV on a coarser mesh, and by a remainder that is fitted to higher cutoffs in small cells, changes it by +0.36 eV. The numerical error is about ±0.06 eV, mostly from the basis.", "Spin–orbit coupling changes r²SCAN's gap by under 0.02 eV."]}, "run_times": {"this_property": ["G₀W₀@r²SCAN quasiparticle energies with their ground state, 6 runs (4 atoms): from 8 s (32 k-points, 171 bands, 100 eV screening cutoff) to 63 s (16 k-points, 1,255 bands, 400 eV screening cutoff) on 4 vCPUs (Intel Xeon), summing to 2.5 min.", "r²SCAN single point with band energies, 2 runs (4 atoms, 196 k-points): 10 s (bands at 12 k-points) and 10 s (bands at 2 k-points) on 4 vCPUs (Intel Xeon).", "r²SCAN+SOC single point with band energies (4 atoms, 196 k-points, with a search for the band edges over many further k-points): 19 s on 4 vCPUs (Intel Xeon).", "Together these used 12 vCPU-minutes."]}}